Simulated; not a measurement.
{"fragment": "Al(acac)", "formula": "AlC5H7O2", "abbreviations": {"acac": "acetylacetonate, C5H7O2"}, "face": "RuAl(110)", "about": "Part of a network of reactions for the thermal atomic layer deposition of RuAl on itself. The slab was cut from the crystal at rev-vdW-DF2's lattice (a = 2.993 Å), and is 6.3 Å thick, with its lowest 50% of atoms held and Al and Ru outermost. In rev-vdW-DF2 its surface energy is 42% above that of the lowest face that was tried, (100), at chemical potentials midway between those of the film's equilibria with its two neighbouring solids. In rev-vdW-DF2's tests of this slab with Cl, CO and an adatom, a finer k-mesh than the energies' moved an energy of adsorption by up to 0.007 eV (0.4%), a wider cell (where the site was the same) by 0.01 eV (0.6%), and more held layers by 0.05 eV (2.7%), where the percentages are of those energies' mean size. The clean slab has no moment in rev-vdW-DF2, but r²SCAN+rVV10 has a magnetic state that is 1 meV an atom lower, which isn't used.", "method": "Plane-wave PAW DFT. rev-vdW-DF2 made the structures and vibrations, from starts that learned potentials proposed, and r²SCAN+rVV10, optB88-vdW and RPBE are single points on those structures. optB88-vdW is close kin to rev-vdW-DF2, so their agreement shows little, and RPBE has no dispersion, so it binds large fragments too weakly. A star marks what is adsorbed. Each fragment is alone in its cell on a clean face, where a film that grows is crowded and rough. Energies are electronic, with no zero-point energy unless they say so. The slab is Al32Ru32, with its lowest 32 atoms held, in a cell of 1.01 nm² by 25 Å, with a dipole correction. Its k-mesh is 2×2 shifted for structures and 3×3 for energies, which are extrapolated from a Gaussian smearing of 0.2 eV. Each energy had a search for lower electronic states. rev-vdW-DF2's also tested for a magnet, and the other methods have spin only where it found one. Free molecules and solids were relaxed in rev-vdW-DF2 too, in cells and meshes of their own, and each method has one cutoff for them and the slab. Atoms count as bonded within 1.22 times the sum of their covalent radii plus 0.1 Å, and hollows of different stacking aren't told apart. Wavenumbers are with the slab held still, so by the reduced mass the stretch of a bond to one of its atoms is too low, by up to about half where that atom is much the lighter.", "search": "The learned potential PET-MAD relaxed 112 starts, which were made by docking it at random sites. It then tried 96 changes to the lowest. Another learned potential relaxed 144 more starts. DFT relaxed 5 of the proposed structures.", "known_errors": ["Against 9 binding energies of H, O and small molecules on Ru, Rh and Ir, derived from measurements, the mean absolute error was 0.33 eV (29% of the mean size) in rev-vdW-DF2, 0.49 (43%) in r²SCAN+rVV10, 0.33 (29%) in optB88-vdW and 0.29 (25%) in RPBE. In rev-vdW-DF2, all of them were too strong. RPBE's error is mostly that of NH₃ and two alkanes, which it binds too weakly or not at all. In rev-vdW-DF2, 7 differences between them of over 0.2 eV (0.61 on average) were 25% off, and 100% had the right sign. So rev-vdW-DF2 missed our pass mark (0.2 eV and 25%, with differences under 50% off and 85% right in sign). Trends between faces are barely tested. No measured case had a halogen, a precursor or a large ligand, or was on Mo or a compound.", "In all 26 whole reactions that were checked against tabulated enthalpies (of metal halides, carbonyls and RuO₄), all four methods put the way from the gaseous precursor to the film too far uphill, by a mean 1.6 to 1.9 eV a molecule (47% to 57% of the mean size). Their spread doesn't show this error, and how it's shared among the steps is unknown.", "A random 75 early fragments were searched again, about three times as hard and from another seed. In rev-vdW-DF2 that found a state over 0.1 eV lower (3% of a mean formation energy) in 6 of them, by at most 0.8 eV. The larger ones among them had had about 50 to 65 starts on PET-MAD, where later ones have 112."], "first_starts_that_became_something_else_on_PET-MAD": {"Al(CH3C(O)CC(CH3)O)* + H*": 7, "Al(CH3C(O)CHC(CH2)O)* + H*": 1}, "formation_energy_eV": {"reaction": "Al(solid) + 5 CH4(g) + 2 H2O(g) → Al(acac)* + 8.5 H2(g)", "rev-vdW-DF2": 2.05, "r²SCAN+rVV10": 2.54, "optB88-vdW": 1.75, "RPBE": 3.72, "range": "1.97 eV, 78% of their mean size (0.79 eV without RPBE)", "signs": "agree"}, "in_rev-vdW-DF2": {"bonded": "Al to 2 Al and 2 Ru", "bonds_to_the_slab_Å": {"Al1–Ru(s)": [2.46, 2.53], "Al1–Al(s)": [2.87, 2.89]}, "own_bonds_Å": {"C2–C6": 1.49, "Al1–O7": 1.84, "C6–O7": 1.29, "C6–C8": 1.4, "C8–C10": 1.4, "C10–C11": 1.49, "Al1–O15": 1.84, "C10–O15": 1.3}, "bader_charge_e": 1.06, "bader_charges_e": {"Al1": 2.0, "C2": 0.02, "C6": 0.73, "O7": -1.31, "C8": -0.04, "C10": 0.73, "C11": 0.02, "O15": -1.31}, "work_function_eV": {"clean": 4.91, "with_it": 3.58}, "d_band_centre_of_the_bonded_atoms_when_clean_eV": -0.83, "largest_move_of_a_slab_atom_Å": 0.1, "wavenumbers_cm-1": "18 21 34 87 91 111 128 146 152 166 202 262 358 386 409 524 534 594 640 684 782 933 937 1001 1006 1013 1017 1170 1283 1339 1345 1357 1412 1414 1426 1429 1520 1523 2930 2935 2998 3001 3054 3056 3119", "poses_and_their_eV_above_it_on_the_structures_mesh": [["Al to 2 Al and 2 Ru", 0.0], ["Al to 2 Al and 1 Ru; C to 1 Ru (×2); O to 1 Al; C to 2 Ru", 0.23]], "structure_Å": "Al1 0.00 0.00 1.95; C2 3.15 -0.09 4.57; H3 3.45 0.51 5.43; H4 3.87 0.06 3.74; H5 3.18 -1.17 4.81; C6 1.79 0.26 4.06; O7 1.32 -0.51 3.13; C8 1.09 1.38 4.55; H9 1.55 1.98 5.33; C10 -0.21 1.71 4.13; C11 -0.95 2.87 4.71; H12 -1.06 3.63 3.92; H13 -0.44 3.31 5.57; H14 -1.96 2.55 4.99; O15 -0.84 1.06 3.20; Al(s) 1.70 -1.19 -0.04; Al(s) -1.72 1.23 -0.03; Ru(s) 0.90 1.31 -0.02; Ru(s) -0.91 -1.25 0.04"}, "run_times": ["a search for a fragment's poses with the learned potential PET-MAD (79 atoms): 853 s on 16 vCPUs (Intel Xeon).", "relaxations with a learned potential, and not DFT (79 atoms): 12 s on one shared H100.", "rev-vdW-DF2 relaxation of a slab, 6 runs (64 to 79 atoms): 22 to 640 s each on 16 vCPUs (AMD EPYC, Intel Xeon).", "rev-vdW-DF2 single point on a slab, with a search for lower electronic states, 3 runs (64 to 79 atoms): 15 to 615 s each on 16 vCPUs (AMD EPYC, Intel Xeon).", "r²SCAN+rVV10 single point on a slab, with a search for lower electronic states, 2 runs (64 to 79 atoms): 202 to 209 s each on 16 vCPUs (Intel Xeon).", "optB88-vdW single point on a slab, with a search for lower electronic states, 2 runs (64 to 79 atoms): 29 to 49 s each on 16 vCPUs (AMD EPYC, Intel Xeon).", "RPBE single point on a slab, with a search for lower electronic states, 2 runs (64 to 79 atoms): 24 to 27 s each on 16 vCPUs (AMD EPYC).", "rev-vdW-DF2 force constants of an adsorbate by finite differences in the DFT code, 3 runs (79 atoms): 266 to 1,049 s each on 16 vCPUs (AMD EPYC, Intel Xeon)."]}